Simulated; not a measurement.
{"step": "SiH(CH3)3* → Si(CH3)3* + H*", "covered_by": "F*, 12 in the cell, or 10.7 a nm²", "face": "Mo(110)", "about": "Part of a network of reactions for the thermal atomic layer deposition of Mo on itself. The slab was cut from the crystal at rev-vdW-DF2's lattice (a = 3.149 Å), and is 6.7 Å thick, with its lowest 50% of atoms held. In rev-vdW-DF2's tests of this slab with Cl, CO and an adatom, a finer k-mesh than the energies' moved an energy of adsorption by up to 0.03 eV (1.5%), a wider cell (where the site was the same) by 0.02 eV (0.8%), and more held layers by 0.02 eV (0.9%), where the percentages are of those energies' mean size. ", "method": "Plane-wave PAW DFT in our DFT code. rev-vdW-DF2 made the structures and vibrations, from starts that learned potentials proposed, and r²SCAN+rVV10, optB88-vdW and RPBE are single points on those structures. optB88-vdW is close kin to rev-vdW-DF2, so their agreement shows little. RPBE has no dispersion, so it binds large fragments too weakly, to the slab and to each other. A star marks what is adsorbed. Energies are electronic, with no zero-point energy unless they say so. PET-MAD ran with D3 dispersion. The slab is Mo64, with its lowest 32 atoms held, in a cell of 1.12 nm² by 25 Å, with a dipole correction. Its k-mesh is 2×2 shifted for structures and 3×3 for energies, which are extrapolated from a Gaussian smearing of 0.2 eV. Each energy had a search for lower electronic states. rev-vdW-DF2's also tested for a magnet, and the other methods have spin only where it found one. In a bond or a structure the slab's atoms are marked (s) and the layer's (l), and z is from the slab's highest atom under the layer alone. Atoms count as bonded within 1.22 times the sum of their covalent radii plus 0.1 Å, and hollows of different stacking aren't told apart. Wavenumbers are with the slab held still, so by the reduced mass the stretch of a bond to one of its atoms is too low, by up to about half where that atom is much the lighter. The layer is held still too, so the stretch of a heavy atom's bond to one of its light atoms can be several times too low. The layer's copies are spectators, and whatever the equation names is added to them. Every structure has that same count, which stay whole on the slab but are arranged anew, and its energy is taken against the layer alone, as its own search arranged it, which needn't be the lowest way. What is added can squeeze the spectators into the rest of a small cell, which can cost more than on a wide face at this coverage. Only a metal atom that is added, bare or in a complex, may bond to spectators, and not if one of its ligands is their like. Any other bond to one counts as another species, and so as another step. Whether such a layer would form, or last at a process's temperature, isn't tested here. Each reactant and product is at its lowest found, in a cell of its own with the whole layer. But SiH(CH3)3* was sought by landing the free molecule, so a lower form may lie behind a barrier. A path may pass through such a form, and the values still count from the given one.", "the_layer_alone_in_rev-vdW-DF2": {"copies_by_their_bonds": {"F to 3 Mo": 8, "F to 2 Mo": 4}}, "search": "The learned potential PET-MAD began 18 scans and 40 guesses with the bonds half made, tried tops in 64 further arrangements of the spectators, and refined the lowest. DFT tried 3 of its lowest paths, and a lower one may exist. Moves between sites, of the spectators too, are taken to be faster than the step.", "known_errors": ["Against 15 barriers of small molecules on Ru, Rh, Ir and NiAl, derived from measurements (three are those of functionals that match molecular beams, one of them RPBE), the mean absolute error was 0.41 eV (46% of the mean size) in rev-vdW-DF2, 0.50 (55%) in r²SCAN+rVV10, 0.35 (39%) in optB88-vdW and 0.16 (18%) in RPBE. On average rev-vdW-DF2 put the 7 from the gas 0.56 eV (77%) too low, the 5 splittings on the surface 0.29 eV (31%) too low and the 3 recombinations 0.28 eV (22%) too high. In rev-vdW-DF2, 29 differences between them of over 0.2 eV (0.87 on average) were 58% off, and 86% had the right sign. So rev-vdW-DF2 missed our pass mark (0.2 eV and 25%, with differences under 50% off and 85% right in sign). RPBE met it. Trends between faces are barely tested. No measured case had a halogen, a precursor or a large ligand, or was on Mo or a silicide.", "That check is of clean faces. Among spectators only two values were checked, water's binding among O on Ru and CO's barrier to burning among O on Rh (with 0.44 of a layer, against the measured 0.5), and the mean absolute error was 0.18 eV (20% of the mean size) in rev-vdW-DF2, 0.33 (37%) in r²SCAN+rVV10, 0.18 (21%) in optB88-vdW and 0.27 (30%) in RPBE. These are too few for a pass.", "A lower arrangement may exist. A fragment that is no step's reactant has seldom had such a start.", "Of 161 random states and tops on covered faces, a search twice as long from another seed found one lower by over 0.1 eV for 29 (18%), by 1.12 eV at most, and only a higher one for 25. It found one for 1 of the 2 that had none.", "In 14 random cases with no spin in the narrower cells, VASP's r²SCAN+rVV10 gave the saddles' heights over their two ends within 0.008 eV of this program's on average (1.0% of their mean size), and 0.04 eV at worst."], "outcome": "The top is a saddle that was converged on DFT's forces, with a negative curvature along its mode. DFT relaxations from its two sides gave the structures before and after it. Those could stop at 0.05 eV/Å, so either may be a shelf and no true minimum.", "top_above_the_reactants_eV": {"covered": {"rev-vdW-DF2": 0.2, "r²SCAN+rVV10": 0.14, "optB88-vdW": 0.27, "RPBE": 0.43, "range": "0.29 eV, 112% of their mean size (0.13 eV without RPBE)"}}, "top_above_the_free_molecule_eV": {"covered": {"r²SCAN+rVV10": -0.92, "optB88-vdW": -0.98, "RPBE": 0.12, "signs": "differ, but only by RPBE's"}}, "rates": {"about": "By transition-state theory, at kT/h over the highest in free energy of the top and the two sides, with no tunnelling, diffusion or count of equivalent paths. Where two fragments meet, a constant is per site, and is to be multiplied by both coverages. The adsorbate's atoms vibrate harmonically on a rigid slab, with imaginary modes and those under 50 cm⁻¹ raised to that, which understates the entropy of what is loosely bound. They leave out the layer's own vibrations and the entropy of its arrangements. The products apart have no energy here, so no rise to them is counted.", "°C": [200, 300, 400], "forward": {"rev-vdW-DF2_zero_point_change_to_the_top_eV": -0.04, "rev-vdW-DF2_prefactor_over_the_top_at_300_°C_per_s": "9.7e+11", "log10_rate_constant_per_s": {"rev-vdW-DF2": [10.3, 10.6, 10.8], "r²SCAN+rVV10": [10.9, 11.1, 11.2], "optB88-vdW": [9.5, 9.9, 10.2], "RPBE": [7.8, 8.5, 9.1], "range": [3.1, 2.6, 2.1], "range_without_RPBE": [1.4, 1.2, 1.0]}}, "from_the_gas": {"about": "Of an ideal gas that is trapped at every collision, and then either leaves or takes this step, on 15 sites a nm². It assumes a free way to where the path begins, which may be a ready hole in the layer, so the real chance may be orders of magnitude lower.", "collisions_per_site_and_s_at_10_Pa": [9400.0, 8500.0, 7900.0], "log10_chance_per_collision_if_the_way_in_is_free": {"rev-vdW-DF2": [0.0, 0.0, 0.0], "r²SCAN+rVV10": [0.0, 0.0, 0.0], "optB88-vdW": [0.0, 0.0, 0.0], "RPBE": [-6.1, -5.8, -5.5], "range": [6.1, 5.8, 5.5], "range_without_RPBE": [0.0, 0.0, 0.0]}}}, "in_rev-vdW-DF2": {"apart": {"SiH(CH3)3*": "H to 1 Mo", "H*": "H to 3 Mo"}, "along_the_path": {"before": {"eV_against_the_top_on_the_structures_mesh": -0.15, "parting_Si5–H6_Å": 1.6, "bonded": "H to 1 Mo"}, "top": {"eV_against_the_top_on_the_structures_mesh": 0.0, "parting_Si5–H6_Å": 2.02, "bonded": "Si to 1 Mo; H to 2 Mo"}, "after": {"eV_against_the_top_on_the_structures_mesh": -0.11, "parting_Si5–H6_Å": 2.8, "bonded": "Si to 2 Mo; H to 3 Mo"}}, "at_the_top": {"bonds_to_the_slab_Å": {"Si5–Mo(s)": [2.92], "H6–Mo(s)": [1.81, 2.08]}, "own_bonds_Å": {"C1–Si5": 1.88, "Si5–C7": 1.88, "Si5–C11": 1.88}, "bader_charge_e": -0.01, "bader_charges_e": {"C1": -0.73, "Si5": 2.28, "C7": -0.71, "C11": -0.72}, "work_function_eV": {"the_layer_alone": 5.59, "with_it": 5.35}, "wavenumbers_cm-1": "152i 42 86 124 135 155 187 203 213 232 248 267 334 587 600 664 671 680 729 745 822 839 846 1223 1234 1247 1390 1399 1402 1405 1409 1421 1608 2917 2922 2935 3015 3016 3022 3049 3061 3073", "to_the_nearest_spectators_Å": ["H14–F(l) 2.31", "H3–F(l) 2.41", "H8–F(l) 2.42"], "structure_Å": "C1 0.00 0.00 3.31; H2 -0.92 0.47 2.94; H3 -0.01 -1.07 3.06; H4 -0.02 0.08 4.41; Si5 1.60 0.86 2.81; H6 2.67 0.12 1.27; C7 2.98 -0.04 3.71; H8 3.96 0.44 3.56; H9 2.73 0.01 4.78; H10 3.06 -1.10 3.42; C11 1.59 2.63 3.46; H12 1.61 2.52 4.56; H13 2.47 3.21 3.17; H14 0.68 3.17 3.19; Mo(s) 1.96 1.10 -0.08; Mo(s) 2.98 -1.47 -0.03; F(l) 0.57 4.78 1.53; F(l) 1.20 -2.26 1.35; F(l) 5.26 -0.07 1.58"}}, "notes": ["The clean face's top is no saddle.", "The two faces' tops are bound in unlike ways, so their difference includes a change of path."], "doubts": ["The barrier to getting through the layer from the gas has no estimate here, and may be what limits this step."], "run_times": ["a search for a fragment's layers with the learned potential PET-MAD (90 atoms): 5,253 s on 16 vCPUs (AMD EPYC).", "anneals by molecular dynamics, and relaxations with a learned potential, and not DFT (76 atoms): 202 s on one shared H100.", "relaxations with a learned potential, and not DFT (76 atoms): 2 s on one shared H100.", "rev-vdW-DF2 relaxation of a slab in our DFT code, 5 runs (76 atoms): 44 to 108 s each on 16 vCPUs (AMD EPYC, Intel Xeon).", "rev-vdW-DF2 single point on a slab in our DFT code, with a search for lower electronic states, 4 runs (76 to 90 atoms): 30 to 698 s each on 16 vCPUs (AMD EPYC, Intel Xeon).", "a search for a fragment's poses with the learned potential PET-MAD (78 atoms): 502 s on 16 vCPUs (Intel Xeon).", "a search for a step's saddles with the learned potential PET-MAD, 2 runs (78 to 90 atoms): 843 to 1,177 s each on 16 vCPUs (AMD EPYC, Intel Xeon).", "a search for a fragment's poses among spectators with the learned potential PET-MAD (90 atoms): 360 s on 16 vCPUs (AMD EPYC).", "rev-vdW-DF2 search for a saddle and its ends in our DFT code, with the learned potential PET-MAD choosing the steps (90 atoms): 1,333 s on 16 vCPUs (Intel Xeon).", "r²SCAN+rVV10 single point on a slab in our DFT code, with a search for lower electronic states, 2 runs (76 to 90 atoms): 131 to 728 s each on 16 vCPUs (AMD EPYC, Intel Xeon).", "optB88-vdW single point on a slab in our DFT code, with a search for lower electronic states, 2 runs (76 to 90 atoms): 52 to 116 s each on 16 vCPUs (AMD EPYC, Intel Xeon).", "RPBE single point on a slab in our DFT code, with a search for lower electronic states, 2 runs (76 to 90 atoms): 64 to 120 s each on 16 vCPUs (AMD EPYC, Intel Xeon).", "rev-vdW-DF2 force constants of an adsorbate by finite differences in our DFT code, 3 runs (90 atoms): 375 to 789 s each on 16 vCPUs (AMD EPYC, Intel Xeon)."]}